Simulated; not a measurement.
{"formula": "MgV2O6", "space_group": "C2/m", "property": "relaxed structure and formation energy", "method": {"name": "r²SCAN", "program": "dft", "known_error": "On oxides and halides in our tests, it missed measured formation enthalpies by 0.07 eV per atom and volumes by 1% on average. Its competing phases and elements may have used one too. Put on one zero, their energies agreed within 0.13 meV per atom in nine of ten, but about one magnetic run in fifty ended in another state."}, "notes": ["DFT took every step of the relaxation. No distortion of lower symmetry was looked for, except any that an order of spins or orbitals brings, so the crystal may be unstable against one.", "The hull is built from a list of measured and predicted phases of these elements, in the same method. Most of those were relaxed by a learned potential and then loosely by DFT, which in a few left the potential's cell as it was.", "In our tests the cohesive energies of 22 transition metals missed by 0.4 eV per atom on average, and a compound carries its elements' errors in proportion.", "A label such as O1 counts that element's sites, in the structure's order.", "The formation energy is relative to hcp Mg, bcc V and O₂ molecules.", "A real form can lie above another if it is made at high pressure or temperature. DFT can also misrank two forms, as r²SCAN puts rutile above anatase, and hcp Co above bcc.", "In our tests on thirteen oxides of pentavalent V, the gap in r²SCAN was from 13% narrower than the measured one to 30% wider, and more often wider."], "caution": "Some of these results are doubtful; see the notes after them.", "values": {"formation_energy_eV_per_atom": -2.663, "energy_above_hull_meV_per_atom": 13, "cohesive_energy_eV_per_atom": 5.78, "band_gap_eV": 3.0, "gap_is_direct": false, "least_direct_gap_eV": 3.01, "density_g_per_cm3": 3.65, "volume_Å3_per_atom": 11.24, "magnetic_order": "none", "dimensions_of_bonding": 3, "is_polar": false, "nearest_neighbours_Å": {"V–O": 1.65, "Mg–O": 2.03}, "neighbours": {"Mg": "6 O (2 at 2.03 and 4 at 2.18 Å) [MgO₆ octahedron, angles 76 to 104°]", "V": "5 O (4 at 1.65 to 1.83 and 1 at 2.14 Å) [distorted VO₅ square pyramid; 1 more O at 2.74 Å]", "O1": "1 V at 1.65 Å and 1 Mg at 2.03 Å", "O2": "3 V (2 at 1.83 and 1 at 2.14 Å, the nearest two 139° apart)", "O3": "1 V at 1.67 Å and 2 Mg at 2.18 Å"}, "shortest_distances_of_other_pairs_Å": {"V–V": 3.21, "Mg–V": 3.4, "Mg–Mg": 3.44}, "lowest_mixture_of_other_formulas": [{"formula": "Mg2V2O7", "space_group": "P2_1/c", "share_of_atoms": 0.611, "formation_energy_eV_per_atom": -2.782, "structure_is_from": "the Materials Project"}, {"formula": "V2O5", "space_group": "P4/n", "share_of_atoms": 0.389, "formation_energy_eV_per_atom": -2.478, "structure_is_from": "our own calculations"}], "energy_above_that_mixture_meV_per_atom": 1}, "measured": ["Measured at an unlisted temperature: a = 9.279 Å, b = 3.502 Å, c = 6.731 Å and β = 111.77° (Ng and Calvo, Canadian Journal of Chemistry 50, 3619, 1972; COD 1522587). The relaxed volume is 0.4% smaller. In the measured cell, the relaxed fractional coordinates put every atom within 0.03 Å of its measured place.", "The measured enthalpy of formation is −2.534 eV per atom, at room temperature, taken here to be of the form with space group C2/m (quoted by Friedrich et al., arXiv:1811.08952, 2018).", "The measured highest Raman-active phonon that isn't an LO mode is 925 cm⁻¹, by Raman spectroscopy, on a powder (Vasić et al., Nanomaterials, 2022).", "The measured isotropic chemical shift of its V atoms is −534 ppm, relative to liquid VOCl₃ (quoted by Truflandier et al., arXiv:cond-mat/0703553, 2007).", "The measured span of the chemical-shift tensor of its V atoms is 511.5 ppm (quoted by Truflandier et al., arXiv:cond-mat/0703553, 2007).", "A measured enthalpy of formation is usually for about 298 K, and from the elements in their standard states. It includes zero-point motion and the heat that the compound and its elements take up from 0 K, which a calculated formation energy leaves out.", "Measured: formation enthalpy -2.536 eV/atom (298 K).", "Measured: formation enthalpy -526.19 kcal/mol, or -2.5353 eV/atom (298 K).", "Measured: formation enthalpy -2208.3 kJ/mol (298 K).", "Measured: volume 11.28 Å³/atom (diffraction)."], "structure": {"cell": {"a": 9.327, "b": 3.439, "c": 6.784, "beta": 111.58}, "sites": [["Mg", "2a", 0, 0, 0], ["V", "4i", 0.1952, 0, 0.6596], ["O", "4i", 0.0416, 0, 0.7267], ["O", "4i", 0.3085, 0, 0.4364], ["O", "4i", 0.3488, 0, 0.8853]], "relaxed_in": "r²SCAN", "before_relaxation": {"source": "a measured one from the Crystallography Open Database", "space_group": "C2/m", "cell": {"a": 9.279, "b": 3.502, "c": 6.731, "beta": 111.77}, "sites": [["Mg", "2a", 0, 0, 0], ["V", "4i", 0.1949, 0, 0.6564], ["O", "4i", 0.0393, 0, 0.7236], ["O", "4i", 0.307, 0, 0.4348], ["O", "4i", 0.3483, 0, 0.8867]]}}, "notes_on_the_results": {"notes": ["Through its 6 O, Mg shares edges with 2 Mg, and corners with 6 V. Through its 5 O, V shares edges with 2 V, and corners with 3 Mg and 2 V (V–O–V 139°).", "Started from a learned potential's guess instead, DFT relaxes the crystal into another form, which isn't clearly lower.", "The crystal lies 13 meV per atom above another structure of this formula, one built by analogy with a form of NiV₂O₆, in space group C2/c. That structure has a formation energy of −2.676 eV per atom and 13.5 Å³ per atom, and is listed with 18 atoms in its primitive cell. On its own mesh of k-points, that structure's gap is 3.2 eV in r²SCAN.", "The V₂O₅ in the mixture lies 12 meV per atom below a measured form, which is in space group Pmmn (COD 2020756).", "The relaxed crystal is itself among the listed phases, one from the Materials Project, and the Materials Project or the COD lists a sample in its space group.", "No moments survive from a start with parallel spins.", "The band gap is indirect, from a point near k = (0.47, 0.36, 0.34) to a point near k = (0.57, 0.4, −0.59). At their nearest, the two edges' k-points lie 0.14 Å⁻¹ apart. The least direct gap lies at a point near k = (0.51, 0.4, −0.58). Here k is in the reciprocal axes of the conventional cell."]}, "run_times": {"relaxation_and_ground_state": ["r²SCAN single point, 4 runs (9 atoms): from 8 s (80 k-points, spin-polarised) to 9 s (450 k-points) on 4 vCPUs (AMD EPYC), summing to 35 s.", "r²SCAN relaxation, 3 runs (9 atoms): from 6 s (72 k-points, 6 steps) to 10 s (108 k-points, 6 steps) on 4 vCPUs (AMD EPYC), summing to 24 s.", "r²SCAN single point with band energies, 4 runs (9 atoms, 108 k-points): from 6 s (bands at 90 k-points) to 12 s (bands at 180 k-points) on 4 vCPUs (AMD EPYC), summing to 31 s.", "Together these used 6.0 vCPU-minutes."]}}